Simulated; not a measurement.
{"formula": "CaTiGeO5", "space_group": "C2/c", "property": "Seebeck coefficient against doping and temperature", "of": {"carriers": "holes"}, "method": {"name": "Boltzmann equation at a constant relaxation time, on r²SCAN's bands with spin–orbit coupling", "program": "The DFT code and BoltzTraP2 26.3.1"}, "notes": ["BoltzTraP2 interpolated the bands from 219 k-points that symmetry leaves distinct, and misses further points near the edges by about 1 meV.", "Each mass is that of one parabolic band with as many holes and the same conductivity or Seebeck coefficient.", "The values without an axis are for grains of all orientations side by side. In so low a symmetry the axes are the conductivity's principal ones, which are found anew at each doping and temperature.", "While one sign of carrier conducts, the coefficient depends on how the relaxation time changes with energy, and not on its length. The second set of values has scattering in proportion to the density of states, which in doped crystals missed measurements by more, nearly always falling short, and sometimes had the wrong sign.", "Doping only moves the Fermi level in the static crystal's bands, which is crude at 10²¹ per cm³. Phonon drag and polarons are left out, and whether the crystal can be so doped or so heated isn't calculated.", "The remaining notes are on the crystal's structure and ground state.", "In a wide-gap oxide of Ti, V, Nb, Ta, Mo or W, the gap in r²SCAN is typically 0 to 15% below the measured edge of absorption, by our tests."], "caution": "Some of these results are doubtful; see the notes after them.", "values": {"net_doping_per_cm3": [1e+18, 1e+19, 1e+20, 1e+21], "seebeck_coefficient_microvolt_per_K": {"300 K": [728, 530, 334, 154], "600 K": [806, 608, 410, 215], "900 K": [840, 642, 444, 246]}, "seebeck_coefficient_with_scattering_by_density_of_states_microvolt_per_K": {"300 K": [664, 466, 272, 111], "600 K": [760, 562, 365, 176], "900 K": [807, 608, 410, 216]}, "seebeck_coefficient_by_axis_microvolt_per_K": {"best conducting": {"300 K": [732, 534, 337, 154], "600 K": [802, 604, 406, 209], "900 K": [831, 632, 434, 235]}, "second": {"300 K": [711, 513, 318, 150], "600 K": [815, 616, 419, 229], "900 K": [862, 663, 465, 270]}, "third": {"300 K": [745, 547, 350, 162], "600 K": [814, 615, 417, 220], "900 K": [848, 650, 451, 253]}}, "conductivity_over_relaxation_time_1e18_per_ohm_m_s": {"300 K": [0.0095, 0.095, 0.95, 8.9], "600 K": [0.008, 0.08, 0.79, 7.6], "900 K": [0.0066, 0.066, 0.65, 6.3]}, "conductivity_over_relaxation_time_by_axis_1e18_per_ohm_m_s": {"best conducting": {"300 K": [0.019, 0.19, 1.9, 18], "600 K": [0.016, 0.16, 1.6, 15], "900 K": [0.012, 0.12, 1.2, 12]}, "second": {"300 K": [0.007, 0.069, 0.68, 5.8], "600 K": [0.0056, 0.056, 0.55, 5.3], "900 K": [0.0049, 0.049, 0.49, 4.8]}, "third": {"300 K": [0.003, 0.03, 0.3, 3.0], "600 K": [0.0027, 0.027, 0.27, 2.6], "900 K": [0.0023, 0.023, 0.23, 2.2]}}, "fermi_level_below_the_valence_band_top_eV": {"300 K": [-0.15, -0.09, -0.03, 0.04], "600 K": [-0.37, -0.25, -0.13, 0.0], "900 K": [-0.6, -0.42, -0.24, -0.06]}, "conductivity_mass_in_electron_masses": {"300 K": [3.0, 3.0, 3.0, 3.2], "600 K": [3.5, 3.5, 3.6, 3.7], "900 K": [4.3, 4.3, 4.3, 4.5]}, "seebeck_mass_in_electron_masses": {"300 K": [6.2, 6.2, 6.2, 6.3], "600 K": [5.6, 5.6, 5.6, 5.5], "900 K": [4.9, 4.9, 4.9, 4.7]}, "highest_power_factor_over_relaxation_time_1e10_W_per_m_K2_s": {"300 K": 21, "600 K": 35, "900 K": 38}, "doping_at_that_power_factor_per_cm3": {"300 K": 1e+21, "600 K": 1e+21, "900 K": 1e+21}, "seebeck_coefficient_at_that_power_factor_microvolt_per_K": {"300 K": 154, "600 K": 215, "900 K": 246}, "gap_of_these_bands_eV": 3.27}, "structure": {"cell": {"a": 6.67, "b": 8.881, "c": 7.133, "beta": 113.68}, "sites": [["Ca", "4e", 0, 0.3256, 0.25], ["Ti", "4a", 0, 0, 0], ["Ge", "4e", 0, 0.6815, 0.25], ["O", "4e", 0, 0.0669, 0.25], ["O", "8f", 0.1055, 0.2088, 0.6065], ["O", "8f", 0.1902, 0.4424, 0.921]], "relaxed_in": "r²SCAN", "starting_structure": "a calculated one from the Materials Project"}, "ground_state": {"method": "r²SCAN", "program": "dft", "energy_above_hull_meV_per_atom": 0, "magnetic_order": "none"}, "notes_on_the_results": {"notes": ["The bands have a gap of 3.27 eV, against a gap of 3.27 eV without spin–orbit coupling.", "Within 0.3 eV of their top, the valence bands have maxima at a point near k = (0.36, 0, −0.33) (2 valleys), at a point near k = (0.5, 0, −0.45) (2 valleys, 0.06 eV lower), at Γ (one valley, 0.11 eV lower) and at Γ (one valley, 0.22 eV lower). Here k is in the reciprocal axes of the conventional cell. Valleys with a barrier of under 15 meV between them count as one.", "The highest power factor is sought among the dopings of 10¹⁷ to 10²¹ per cm³ that give the coefficient the carriers' own sign, and leave the Fermi level within 0.5 eV of the gap. At 300, 600 and 900 K it is still rising at one of those limits."], "on_the_method": {"known_error": "In our only tests with gaps over 1 eV in r²SCAN, on three oxides and TiCoSb, whose gaps reach 2.2 eV, it fell short of all 14 measured coefficients, typically by a third."}}, "run_times": {"this_property": ["r²SCAN+SOC single point with band energies, 2 runs (16 atoms, 48 k-points): 26 s (bands at 72 k-points) and 70 s (bands at 187 k-points) on 16 vCPUs (AMD EPYC).", "BoltzTraP2, band interpolation and Boltzmann transport (16 atoms, 16 bands, 219 irreducible k-points): 6 s on 4 vCPUs (Intel Xeon).", "BoltzTraP2, band interpolation and search for valleys (16 atoms, 16 bands, 219 irreducible k-points): 2 s on 4 vCPUs (Intel Xeon).", "Together these used 26 vCPU-minutes."]}}